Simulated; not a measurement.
{"formula": "BaCe2NpN5", "space_group": "Immm", "property": "relaxed structure and formation energy", "method": {"name": "r²SCAN", "program": "dft", "known_error": "On compounds of Pa to Cm in our tests, with or without rVV10, it missed over 50 measured formation enthalpies by 0.07 to 0.08 eV per atom and 147 volumes by 2.2% on average."}, "notes": ["A learned potential took the relaxation's first steps, and DFT finished it. No distortion of lower symmetry was looked for, except any that an order of spins or orbitals brings, so the crystal may be unstable against one.", "The values with spin–orbit coupling rest on a further run, with no atom moved and the spins started along c. All the others leave it out. With Pa to Cm we haven't tested the coupling's effect on the formation energy against measurement, and it can differ much between functionals and between programs.", "The hull is built from a list of measured and predicted phases of these elements, in the same method. Most of those were relaxed by a learned potential and then loosely by DFT, which in a few left the potential's cell as it was.", "In our tests the cohesive energies of Th to Cm missed by up to 1 eV per atom.", "A label such as N1 counts that element's sites, in the structure's order.", "The formation energy is relative to bcc Ba, fcc Ce, α-Np and N₂ molecules.", "Our list of phases has no other structure of this formula, so none was compared.", "r²SCAN leaves the 4f electron of trivalent Ce at the Fermi level, which can make an insulator a metal. A partly filled 4f shell has several states in r²SCAN, and a calculation can end in one that is up to 0.1 eV per atom above the lowest.", "A partly filled 5f shell has several states in r²SCAN, and a calculation can end in one that is up to 0.1 eV per atom above the lowest, with another gap and another ranking of the magnetic orders.", "The moments on neptunium are the spins alone, without the orbital moment, which opposes the spin and is usually as large or larger. The real moments on neptunium, and their order, may be quite different, or they may vanish.", "Neptunium has no stable isotope, so this crystal is radioactive.", "r²SCAN can choose the wrong magnetic order, or give one to a crystal that really has none.", "The moment on Ce is the spin alone, without the orbital moment, which opposes the spin and is usually larger."], "values": {"formation_energy_eV_per_atom": -1.444, "energy_above_hull_meV_per_atom": 7, "cohesive_energy_eV_per_atom": 5.7, "band_gap_eV": 0.1, "gap_is_direct": false, "least_direct_gap_eV": 0.12, "density_g_per_cm3": 7.99, "volume_Å3_per_atom": 16.73, "magnetic_order": "antiferromagnetic", "kind_of_order_is_decided_in_this_method": true, "net_moment_μB_per_formula_unit": 0.0, "formation_energy_with_spin_orbit_eV_per_atom": -1.476, "band_gap_with_spin_orbit_eV": 0.1, "dimensions_of_bonding": 3, "is_polar": false, "nearest_neighbours_Å": {"Np–N": 2.07, "Ce–N": 2.29, "Ba–N": 3.08}, "neighbours": {"Ba": "10 N (2 at 3.08 and 8 at 3.14 Å)", "Ce": "7 N (2 at 2.29, 1 at 2.62 and 4 at 2.69 Å, the nearest two 92° apart), 2 Np at 3.34 Å and 4 Ce at 3.77 Å", "Np": "6 N (2 at 2.07 and 4 at 2.21 Å) and 4 Ce at 3.34 Å [NpN₆ octahedron, angles 81 to 99°]", "N1": "2 Np at 2.07 Å (180° apart), 2 Ce at 2.62 Å and 2 Ba at 3.08 Å", "N2": "1 Np at 2.21 Å, 3 Ce (1 at 2.29 and 2 at 2.69 Å) and 2 Ba at 3.14 Å"}, "shortest_distances_of_other_pairs_Å": {"Ba–Np": 3.71, "Ba–Ce": 3.88}, "lowest_mixture_of_other_formulas": [{"formula": "Ba3Np4N9", "space_group": "R-3m", "share_of_atoms": 0.356, "formation_energy_eV_per_atom": -1.346, "structure_is_by_analogy": true}, {"formula": "Ce3N4", "space_group": "R-3m", "share_of_atoms": 0.311, "formation_energy_eV_per_atom": -1.582, "structure_is_by_analogy": true}, {"formula": "BaCeN2", "space_group": "P6_3/mmc", "share_of_atoms": 0.178, "formation_energy_eV_per_atom": -1.277, "structure_is_from": "the Materials Project"}, {"formula": "Ce2NpN4", "space_group": "Pbam", "share_of_atoms": 0.156, "formation_energy_eV_per_atom": -1.629, "structure_is_from": "Alexandria"}], "energy_above_that_mixture_meV_per_atom": 7}, "structure": {"cell": {"a": 4.143, "b": 6.168, "c": 11.783}, "sites": [["Ba", "2a", 0, 0, 0], ["Ce", "4j", 0.5, 0, 0.2779], ["Np", "2c", 0.5, 0.5, 0], ["N", "2d", 0.5, 0, 0.5], ["N", "8l", 0, 0.2327, 0.3573]], "relaxed_in": "r²SCAN", "before_relaxation": {"source": "a calculated one from the Alexandria database", "space_group": "Immm", "cell": {"a": 4.164, "b": 6.179, "c": 11.776}, "sites": [["Ba", "2a", 0, 0, 0], ["Ce", "4j", 0.5, 0, 0.2783], ["Np", "2c", 0.5, 0.5, 0], ["N", "2d", 0.5, 0, 0.5], ["N", "8l", 0, 0.2316, 0.3564]]}}, "notes_on_the_results": {"notes": ["Through its 10 N, Ba shares faces with 2 Ba, 4 Ce and 4 Np, edges with 4 Ce, and corners with 2 Ba and 8 Ce. Through its 7 N, Ce shares faces with 2 Ba and 2 Np, edges with 2 Ba and 6 Ce, and corners with 4 Ba, 1 Ce and 2 Np. Through its 6 N, Np shares faces with 4 Ba and 4 Ce, and corners with 4 Ce and 2 Np (Np–N–Np 180°).", "Its gap is called direct or indirect in the zone of the magnetic cell, which is twice as large as the crystal's primitive cell and folds its bands. r²SCAN puts the filled 5f levels of neptunium too high and the empty ones too low, so the real gap may be much wider than r²SCAN's.", "Spin–orbit coupling changes the gap by at most a third, and on average narrows the direct gaps by under a third of the least one, so the bands are taken not to be inverted by it."]}, "run_times": {"relaxation_and_ground_state": ["The learned potential PET-OMat, first guess at the structure, which DFT may not use (9 atoms): 7 s on 4 vCPUs (Intel Xeon).", "r²SCAN single point, 7 runs (9 atoms): from 20 s (192 k-points, light settings) to 58 s (192 k-points, spin-polarised, light settings) on 4 vCPUs, summing to 4.5 min.", "r²SCAN single point, 22 runs (spin-polarised): from 27 s (9 atoms, 192 k-points, light settings) to 4.1 min (18 atoms, 144 k-points, light settings) on 16 vCPUs, summing to 27 min.", "r²SCAN relaxation, 2 runs (9 atoms, 240 k-points, spin-polarised): 71 s (8 steps) and 79 s (7 steps) on 16 vCPUs.", "r²SCAN single point with band energies, 3 runs (18 atoms, spin-polarised): from 29 s (40 k-points, bands at 15 k-points) to 97 s (324 k-points, bands at 106 k-points) on 16 vCPUs (AMD EPYC), summing to 3.4 min.", "r²SCAN+SOC single point with band energies, 2 runs (18 atoms, 40 k-points): 2.7 min (bands at 15 k-points) and 13 min (with a search for the band edges over many further k-points) on 16 vCPUs (AMD EPYC).", "Together these used 13 vCPU-hours."]}}